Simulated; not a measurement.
{"series": "Responses to fields and strains: Hf0.5Zr0.5O2 with 2 X on cation sites, in a cell of 32 formula units, as a (001) film at 0% strain", "what_changes": "the element X", "about": "These values are gathered from the members' own records, and the series may have further members that aren't given here. A pair of members is compared in the methods that have both. The methods disagree on it if two put it in opposite orders, each by more than any stated margin, and it's otherwise too close to tell if one is within that margin. Signs are counted likewise. A percentage is null where the mean size is within the margin. Agreement between methods doesn't show that they're right.", "quantities": [{"quantity": "the polar phase's static permittivity normal to the film", "methods_and_checks": ["DFT, for one domain at 0 K, from structures that the learned potential PET-MAD proposed. Each functional has its own relaxations. Against measurements, the static permittivity of stress-free cells in r²SCAN+rVV10 had errors of −31 to +145% (8 values) in HfO2 and its alloys and −11 to +27% (6 values) in ZrO2 and its alloys."], "members": [{"member": "Si", "note": "No value in r²SCAN+rVV10. It distorted past our own limits for counting it as that phase, or changed its variant."}, {"member": "Ge", "r²SCAN+rVV10": 26.7, "r²SCAN": 28.2, "PBEsol": 27.4, "LDA": 25.3}, {"member": "Ce", "r²SCAN+rVV10": 25.5, "r²SCAN": 26.3, "PBEsol": 26.5, "LDA": 24.9}, {"member": "Ti", "r²SCAN+rVV10": 26.6, "r²SCAN": 28.2, "PBEsol": 27.3, "LDA": 24.7}, {"member": "Sn", "r²SCAN+rVV10": 24.4, "r²SCAN": 25.7, "PBEsol": 25.2, "LDA": 23.4}], "agreement": {"margin": 0.3, "all methods": {"on_each_member's_sign": {"agree": 4, "disagree": 0}, "on_each_pair's_order": {"agree": 4, "disagree": 0, "too_close_to_tell": 2}}, "r²SCAN against r²SCAN+rVV10": {"on_each_member's_sign": {"agree": 4, "disagree": 0}, "on_each_pair's_order": {"agree": 5, "disagree": 0, "too_close_to_tell": 1}, "mean_difference": 1.3, "mean_absolute_difference_as_percent_of_the_mean_size": 5.0, "mean_absolute_difference_in_changes_between_members_as_percent_of_their_mean_size": 32.5}, "PBEsol against r²SCAN+rVV10": {"on_each_member's_sign": {"agree": 4, "disagree": 0}, "on_each_pair's_order": {"agree": 5, "disagree": 0, "too_close_to_tell": 1}, "mean_difference": 0.8, "mean_absolute_difference_as_percent_of_the_mean_size": 3.1, "mean_absolute_difference_in_changes_between_members_as_percent_of_their_mean_size": 12.5}, "LDA against r²SCAN+rVV10": {"on_each_member's_sign": {"agree": 4, "disagree": 0}, "on_each_pair's_order": {"agree": 4, "disagree": 0, "too_close_to_tell": 2}, "mean_difference": -1.23, "mean_absolute_difference_as_percent_of_the_mean_size": 4.7, "mean_absolute_difference_in_changes_between_members_as_percent_of_their_mean_size": 53.7}}}, {"quantity": "the polar phase's e33, in C/m²", "methods_and_checks": ["DFT, for one domain at 0 K, from structures that the learned potential PET-MAD proposed. Each functional has its own relaxations. Signs are for an axis along the polarisation, as counted from the fluorite structure. This quantity wasn't checked against measurements in HfO2 or ZrO2."], "members": [{"member": "Si", "note": "No value in r²SCAN+rVV10. It distorted past our own limits for counting it as that phase, or changed its variant."}, {"member": "Ge", "r²SCAN+rVV10": -1.77, "r²SCAN": -1.76, "PBEsol": -1.66, "LDA": -1.76}, {"member": "Ce", "r²SCAN+rVV10": -1.6, "r²SCAN": -1.43, "PBEsol": -1.51, "LDA": -1.7}, {"member": "Ti", "r²SCAN+rVV10": -1.81, "r²SCAN": -1.86, "PBEsol": -1.69, "LDA": -1.7}, {"member": "Sn", "r²SCAN+rVV10": -1.8, "r²SCAN": -1.82, "PBEsol": -1.69, "LDA": -1.77}], "agreement": {"margin": 0.015, "all methods": {"on_each_member's_sign": {"agree": 4, "disagree": 0}, "on_each_pair's_order": {"agree": 2, "disagree": 2, "too_close_to_tell": 2}}, "r²SCAN against r²SCAN+rVV10": {"on_each_member's_sign": {"agree": 4, "disagree": 0}, "on_each_pair's_order": {"agree": 5, "disagree": 0, "too_close_to_tell": 1}, "mean_difference": 0.0275, "mean_absolute_difference_as_percent_of_the_mean_size": 3.6, "mean_absolute_difference_in_changes_between_members_as_percent_of_their_mean_size": 104.5}, "PBEsol against r²SCAN+rVV10": {"on_each_member's_sign": {"agree": 4, "disagree": 0}, "on_each_pair's_order": {"agree": 5, "disagree": 0, "too_close_to_tell": 1}, "mean_difference": 0.108, "mean_absolute_difference_as_percent_of_the_mean_size": 6.2, "mean_absolute_difference_in_changes_between_members_as_percent_of_their_mean_size": 13.6}, "LDA against r²SCAN+rVV10": {"on_each_member's_sign": {"agree": 4, "disagree": 0}, "on_each_pair's_order": {"agree": 2, "disagree": 1, "too_close_to_tell": 3}, "mean_difference": 0.0125, "mean_absolute_difference_as_percent_of_the_mean_size": 3.6, "mean_absolute_difference_in_changes_between_members_as_percent_of_their_mean_size": 98.5}}}, {"quantity": "the polar phase's d33 with its plane clamped, in pm/V", "methods_and_checks": ["DFT, for one domain at 0 K, from structures that the learned potential PET-MAD proposed. Each functional has its own relaxations. Signs are for an axis along the polarisation, as counted from the fluorite structure. This quantity wasn't checked against measurements in HfO2 or ZrO2."], "members": [{"member": "Si", "note": "No value in r²SCAN+rVV10. It distorted past our own limits for counting it as that phase, or changed its variant."}, {"member": "Ge", "r²SCAN+rVV10": -4.55, "r²SCAN": -4.58, "PBEsol": -4.43, "LDA": -4.5}, {"member": "Ce", "r²SCAN+rVV10": -4.24, "r²SCAN": -3.75, "PBEsol": -4.13, "LDA": -4.51}, {"member": "Ti", "r²SCAN+rVV10": -4.77, "r²SCAN": -4.98, "PBEsol": -4.61, "LDA": -4.44}, {"member": "Sn", "r²SCAN+rVV10": -4.72, "r²SCAN": -4.79, "PBEsol": -4.59, "LDA": -4.63}], "agreement": {"margin": 0.05, "all methods": {"on_each_member's_sign": {"agree": 4, "disagree": 0}, "on_each_pair's_order": {"agree": 2, "disagree": 3, "too_close_to_tell": 1}}, "r²SCAN against r²SCAN+rVV10": {"on_each_member's_sign": {"agree": 4, "disagree": 0}, "on_each_pair's_order": {"agree": 5, "disagree": 0, "too_close_to_tell": 1}, "mean_difference": 0.045, "mean_absolute_difference_as_percent_of_the_mean_size": 4.4, "mean_absolute_difference_in_changes_between_members_as_percent_of_their_mean_size": 121.6}, "PBEsol against r²SCAN+rVV10": {"on_each_member's_sign": {"agree": 4, "disagree": 0}, "on_each_pair's_order": {"agree": 5, "disagree": 0, "too_close_to_tell": 1}, "mean_difference": 0.13, "mean_absolute_difference_as_percent_of_the_mean_size": 2.8, "mean_absolute_difference_in_changes_between_members_as_percent_of_their_mean_size": 9.1}, "LDA against r²SCAN+rVV10": {"on_each_member's_sign": {"agree": 4, "disagree": 0}, "on_each_pair's_order": {"agree": 2, "disagree": 2, "too_close_to_tell": 2}, "mean_difference": 0.05, "mean_absolute_difference_as_percent_of_the_mean_size": 4.0, "mean_absolute_difference_in_changes_between_members_as_percent_of_their_mean_size": 104.5}}}, {"quantity": "the tetragonal phase's static permittivity normal to the film, with its fourfold axis in the film's plane", "methods_and_checks": ["DFT, for one domain at 0 K, from structures that the learned potential PET-MAD proposed. Each functional has its own relaxations. Against measurements, the static permittivity of stress-free cells in r²SCAN+rVV10 had errors of −31 to +145% (8 values) in HfO2 and its alloys and −11 to +27% (6 values) in ZrO2 and its alloys."], "members": [{"member": "Si", "note": "In every method the tetragonal cell has distorted with the cell's own period, and only 43 to 47% of the Hf and Zr that could have eight bonds keep them. That can halve its permittivity. The tetragonal phase's ions don't respond linearly to fields of ±1 MV/cm in r²SCAN+rVV10, so its linear values may hold only for much smaller ones.", "r²SCAN+rVV10": 34.8, "r²SCAN": 35.7, "PBEsol": 36.7, "LDA": 36.0}, {"member": "Ge", "note": "In every method the tetragonal cell has distorted with the cell's own period, and only 47 to 57% of the Hf and Zr that could have eight bonds keep them. That can halve its permittivity.", "r²SCAN+rVV10": 46.3, "r²SCAN": 68.4, "PBEsol": 44.2, "LDA": 41.1}, {"member": "Ce", "r²SCAN+rVV10": 90.6, "PBEsol": 97.4, "LDA": 67.2}, {"member": "Ti", "note": "In r²SCAN+rVV10, r²SCAN and PBEsol the tetragonal cell has distorted with the cell's own period, and only 57 to 77% of the Hf and Zr that could have eight bonds keep them. That can halve its permittivity.", "r²SCAN+rVV10": 79.0, "r²SCAN": 57.9, "PBEsol": 80.9, "LDA": 66.4}, {"member": "Sn", "r²SCAN+rVV10": 87.7, "r²SCAN": 86.8, "PBEsol": 99.0, "LDA": 80.8}], "agreement": {"margin": 0.8, "all methods": {"on_each_member's_sign": {"agree": 5, "disagree": 0}, "on_each_pair's_order": {"agree": 7, "disagree": 2, "too_close_to_tell": 1}}, "PBEsol against r²SCAN+rVV10": {"on_each_member's_sign": {"agree": 5, "disagree": 0}, "on_each_pair's_order": {"agree": 9, "disagree": 1}, "mean_difference": 3.96, "mean_absolute_difference_as_percent_of_the_mean_size": 7.1, "mean_absolute_difference_in_changes_between_members_as_percent_of_their_mean_size": 20.7}, "LDA against r²SCAN+rVV10": {"on_each_member's_sign": {"agree": 5, "disagree": 0}, "on_each_pair's_order": {"agree": 8, "disagree": 1, "too_close_to_tell": 1}, "mean_difference": -9.38, "mean_absolute_difference_as_percent_of_the_mean_size": 14.6, "mean_absolute_difference_in_changes_between_members_as_percent_of_their_mean_size": 37.0}, "r²SCAN against r²SCAN+rVV10": {"on_each_member's_sign": {"agree": 4, "disagree": 0}, "on_each_pair's_order": {"agree": 5, "disagree": 1}, "mean_difference": 0.25, "mean_absolute_difference_as_percent_of_the_mean_size": 18.2, "mean_absolute_difference_in_changes_between_members_as_percent_of_their_mean_size": 68.7}}}, {"quantity": "the monoclinic phase's static permittivity normal to the film, with its long axis (when stress-free) along the film's normal and its twofold axis in the film's plane", "methods_and_checks": ["DFT, for one domain at 0 K, from structures that the learned potential PET-MAD proposed. Each functional has its own relaxations. Against measurements, the static permittivity of stress-free cells in r²SCAN+rVV10 had errors of −31 to +145% (8 values) in HfO2 and its alloys and −11 to +27% (6 values) in ZrO2 and its alloys."], "members": [{"member": "Ge", "r²SCAN+rVV10": 16.0, "r²SCAN": 16.5, "PBEsol": 16.7, "LDA": 15.7}, {"member": "Ce", "r²SCAN+rVV10": 16.4, "r²SCAN": 16.8, "PBEsol": 17.1, "LDA": 16.2}, {"member": "Ti", "r²SCAN+rVV10": 16.3, "r²SCAN": 16.7, "PBEsol": 16.9, "LDA": 15.9}, {"member": "Sn", "r²SCAN+rVV10": 15.4, "r²SCAN": 15.8, "PBEsol": 16.1, "LDA": 15.2}], "agreement": {"margin": 0.2, "all methods": {"on_each_member's_sign": {"agree": 4, "disagree": 0}, "on_each_pair's_order": {"agree": 4, "disagree": 0, "too_close_to_tell": 2}}, "r²SCAN against r²SCAN+rVV10": {"on_each_member's_sign": {"agree": 4, "disagree": 0}, "on_each_pair's_order": {"agree": 4, "disagree": 0, "too_close_to_tell": 2}, "mean_difference": 0.425, "mean_absolute_difference_as_percent_of_the_mean_size": 2.7, "mean_absolute_difference_in_changes_between_members_as_percent_of_their_mean_size": 9.1}, "PBEsol against r²SCAN+rVV10": {"on_each_member's_sign": {"agree": 4, "disagree": 0}, "on_each_pair's_order": {"agree": 4, "disagree": 0, "too_close_to_tell": 2}, "mean_difference": 0.675, "mean_absolute_difference_as_percent_of_the_mean_size": 4.2, "mean_absolute_difference_in_changes_between_members_as_percent_of_their_mean_size": 9.1}, "LDA against r²SCAN+rVV10": {"on_each_member's_sign": {"agree": 4, "disagree": 0}, "on_each_pair's_order": {"agree": 4, "disagree": 0, "too_close_to_tell": 2}, "mean_difference": -0.275, "mean_absolute_difference_as_percent_of_the_mean_size": 1.7, "mean_absolute_difference_in_changes_between_members_as_percent_of_their_mean_size": 21.2}}}]}